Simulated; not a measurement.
{"series": "A molecule parts over two of the surface's atoms (the etchant: HF; the proton's relay: HF; the cation's halogens: F₄; the atoms to which its halves are drawn: a cation and O)", "what_changes": "the surface and its site", "about": "These values are gathered from the members' own records, and the series may have further members that aren't given here. A pair of members is compared in the methods that have both. The methods disagree on it if two put it in opposite orders, each by more than any stated margin, and it's otherwise too close to tell if one is within that margin. Signs are counted likewise. A percentage is null where the mean size is within the margin. Agreement between methods doesn't show that they're right.", "quantities": [{"quantity": "the adsorption energy, in eV", "methods_and_checks": ["Plane-wave PAW DFT on slabs in the DFT code, with no zero-point terms. A learned potential proposed the structures, r²SCAN+rVV10 converged them, and any other method is a single point on those. This sort of step hasn't been checked against measurements. Where 17 saddles from the same search were set against experiments, mostly for small molecules on silicon and metals, r²SCAN+rVV10's energy from the gas was off by 0.38 eV on average (70% of their mean size), and too low in 16. RPBE has no dispersion term, so can put a state that dispersion binds, as it does a large adsorbed molecule, far too high. The methods' agreement is therefore also counted without it."], "members": [{"member": "amorphous HfO₂ with 6.7 F per nm²; site 2, Hf and O", "note": "Its own record lists a doubt. Its path starts with one bond already parted, for which no saddle was located.", "r²SCAN+rVV10": -1.83, "HSE06-D3(BJ)": -1.55, "rev-vdW-DF2": -1.48, "RPBE": -0.61, "ωB97M-V": -1.61}, {"member": "fluorinated bixbyite In₂O₃(111), with 10.1 F per nm²; site 1, In and O", "note": "Its own record lists a doubt. Its path starts with one bond already parted, for which no saddle was located. Its path starts after some of the surface's atoms have changed their bonds, whose barrier wasn't calculated.", "HSE06-D3(BJ)": -1.87, "rev-vdW-DF2": -1.69, "RPBE": -0.62, "ωB97M-V": -1.96}, {"member": "fluorinated monoclinic HfO₂(-111), with 18.3 F per nm²; site 2, Hf and O", "r²SCAN+rVV10": -1.64, "HSE06-D3(BJ)": -1.39, "rev-vdW-DF2": -1.23, "RPBE": -0.05, "ωB97M-V": -1.48}]}, {"quantity": "the reaction energy, in eV", "methods_and_checks": ["Plane-wave PAW DFT on slabs in the DFT code, with no zero-point terms. A learned potential proposed the structures, r²SCAN+rVV10 converged them, and any other method is a single point on those. This sort of step hasn't been checked against measurements. Where 17 saddles from the same search were set against experiments, mostly for small molecules on silicon and metals, r²SCAN+rVV10's energy from the gas was off by 0.38 eV on average (70% of their mean size), and too low in 16. RPBE has no dispersion term, so can put a state that dispersion binds, as it does a large adsorbed molecule, far too high. The methods' agreement is therefore also counted without it."], "members": [{"member": "amorphous HfO₂ with 6.7 F per nm²; site 2, Hf and O", "note": "Other bonds changed too, so its value isn't this step's."}, {"member": "fluorinated bixbyite In₂O₃(111), with 10.1 F per nm²; site 1, In and O", "note": "Its own record lists a doubt. Its path starts after some of the surface's atoms have changed their bonds, whose barrier wasn't calculated.", "r²SCAN+rVV10": -0.96, "HSE06-D3(BJ)": -0.7, "rev-vdW-DF2": -0.71, "RPBE": -0.21, "ωB97M-V": -0.9}, {"member": "fluorinated monoclinic HfO₂(-111), with 18.3 F per nm²; site 2, Hf and O", "note": "It's to the lowest product found, which is at another bond or site than the path. The path's own is +0.43 eV in r²SCAN+rVV10. The lowest product also has O92–Hf103 and Hf108–F126 parted, which its energy includes. In the lowest product H136 lies 1.9 Å under Hf114, where it may not get directly from the gas.", "r²SCAN+rVV10": -0.16, "HSE06-D3(BJ)": -0.08, "rev-vdW-DF2": -0.17, "RPBE": -0.26, "ωB97M-V": -0.06}], "agreement": {"margin": 0.03, "all methods but RPBE": {"on_each_member's_sign": {"agree": 2, "disagree": 0}, "on_each_pair's_order": {"agree": 1, "disagree": 0}}, "all methods": {"on_each_member's_sign": {"agree": 2, "disagree": 0}, "on_each_pair's_order": {"agree": 0, "disagree": 1}}, "HSE06-D3(BJ) against r²SCAN+rVV10": {"on_each_member's_sign": {"agree": 2, "disagree": 0}, "on_each_pair's_order": {"agree": 1, "disagree": 0}, "mean_difference": 0.17, "mean_absolute_difference_as_percent_of_the_mean_size": 30.4, "mean_absolute_difference_in_changes_between_members_as_percent_of_their_mean_size": 22.5}, "rev-vdW-DF2 against r²SCAN+rVV10": {"on_each_member's_sign": {"agree": 2, "disagree": 0}, "on_each_pair's_order": {"agree": 1, "disagree": 0}, "mean_difference": 0.12, "mean_absolute_difference_as_percent_of_the_mean_size": 23.2, "mean_absolute_difference_in_changes_between_members_as_percent_of_their_mean_size": 32.5}, "ωB97M-V against r²SCAN+rVV10": {"on_each_member's_sign": {"agree": 2, "disagree": 0}, "on_each_pair's_order": {"agree": 1, "disagree": 0}, "mean_difference": 0.08, "mean_absolute_difference_as_percent_of_the_mean_size": 14.3, "mean_absolute_difference_in_changes_between_members_as_percent_of_their_mean_size": 5.0}, "RPBE against r²SCAN+rVV10": {"on_each_member's_sign": {"agree": 2, "disagree": 0}, "on_each_pair's_order": {"agree": 0, "disagree": 1}, "mean_difference": 0.325, "mean_absolute_difference_as_percent_of_the_mean_size": 75.9, "mean_absolute_difference_in_changes_between_members_as_percent_of_their_mean_size": 106.3}}}]}